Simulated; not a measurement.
{"formula": "Sc3ZrO6", "space_group": "P2_1/m", "property": "plasma frequency and Fermi velocity", "method": {"name": "r²SCAN", "program": "The DFT code and BoltzTraP2 26.3.1", "known_error": "In our tests on 28 metals, its plasma frequencies missed the measured ones by 13% in the median and were mostly too high, most of all in the magnets Fe and FeSn, at 1.7 and 2.6 times the measured."}, "notes": ["BoltzTraP2 interpolated the bands from 697 irreducible k-points. The sums over the Fermi surface are at 300 K, without spin–orbit coupling. The plasma frequency is Drude's, unscreened. All electrons are taken to have one mean free path λ, which isn't calculated. Correlations that make electrons heavier are left out."], "caution": "Some of these results are doubtful; see the notes after them.", "values": {"plasma_frequency_eV": 1.95, "rms_fermi_velocity_1e5_m_per_s": 5.18, "resistivity_times_mean_free_path_1e-16_ohm_m2": 66.6, "lowest_plasma_frequency_eV": 0.53, "highest_plasma_frequency_eV": 3.28, "resistivity_times_mean_free_path_along_best_axis_1e-16_ohm_m2": 23.6, "resistivity_times_mean_free_path_along_worst_axis_1e-16_ohm_m2": 908}, "structure": {"cell": {"a": 8.507, "b": 3.117, "c": 8.731, "beta": 107.01}, "sites": [["Sc", "2e", 0.0669, 0.25, 0.169], ["Sc", "2e", 0.3308, 0.25, 0.9165], ["Sc", "2e", 0.8217, 0.25, 0.4909], ["Zr", "2e", 0.451, 0.25, 0.3085], ["O", "2e", 0.0319, 0.25, 0.3929], ["O", "2e", 0.097, 0.25, 0.9338], ["O", "2e", 0.3848, 0.25, 0.5347], ["O", "2e", 0.5789, 0.25, 0.9077], ["O", "2e", 0.6867, 0.25, 0.2468], ["O", "2e", 0.762, 0.25, 0.7239]], "relaxed_in": "r²SCAN", "starting_structure": "a calculated one from the Alexandria database"}, "ground_state": {"method": "r²SCAN", "program": "dft", "energy_above_hull_meV_per_atom": 70, "magnetic_order": "none"}, "notes_on_the_results": {"notes": ["The plasma frequency is 3.28 eV along b, 0.64 normal to the ab plane and 0.53 along a, with a root mean square of 1.95. On their own k-mesh, these sums have 0.060 states per eV and atom at the Fermi level.", "The resistivity times λ is 23.6 × 10⁻¹⁶ Ω m² along b, 615 normal to the ab plane and 908 along a, with a harmonic mean of 66.6.", "Its free electrons move almost only along one direction. Such a metal often opens a gap by a Peierls distortion, which needs a larger cell or less symmetry than the relaxation allows."]}, "run_times": {"this_property": ["r²SCAN single point with band energies, 5 runs (20 atoms, 210 k-points): from 12 s (bands at 104 k-points) to 92 s (bands at 697 k-points) on 16 vCPUs, summing to 3.0 min.", "BoltzTraP2, band interpolation and Boltzmann transport, 3 runs (20 atoms, 3 bands): from 3 s (104 irreducible k-points) to 5 s (697 irreducible k-points) on 4 vCPUs (Intel Xeon), summing to 11 s.", "Together these used 50 vCPU-minutes."]}}